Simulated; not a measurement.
{"formula": "Mg3GeN", "space_group": "Pm-3m", "property": "phonon-limited electrical resistivity", "method": {"name": "An attempt at harmonic phonons and their coupling to the electrons by linear response in r²SCAN, without spin–orbit coupling, and then at the Boltzmann equation, whose result our own script scales to the converged plasma energy", "program": "dft", "known_error": "In our tests it gave 0.35 to 1.6 times the measured resistivities of 37 compounds, and typically 0.85 times."}, "notes": ["The DFT code relaxed the crystal again in r²SCAN, where its volume is the same. Linear response gave its harmonic phonons and their coupling to the electrons, on a mesh that stands for a supercell 13 Å wide. The electrons' smearing of 0.4 eV, with which the phonons were calculated, can hide a weak charge-density wave. For the sums over the Fermi surface, the phonons and their coupling were interpolated onto a much denser mesh."], "caution": "Some of these results are doubtful; see the notes after them.", "structure": {"cell": {"a": 4.238}, "sites": [["Mg", "3c", 0, 0.5, 0.5], ["Ge", "1a", 0, 0, 0], ["N", "1b", 0.5, 0.5, 0.5]], "relaxed_in": "r²SCAN", "starting_structure": "a calculated one from the Open Quantum Materials Database"}, "values": {"resistivity_300K_microohm_cm": null}, "ground_state": {"method": "r²SCAN", "program": "dft", "energy_above_hull_meV_per_atom": 100, "magnetic_order": "ferromagnetic", "kind_of_order_is_decided_in_this_method": false}, "notes_on_the_results": {"notes": ["No value is given. The ground state has moments, which a run in PBEsol didn't keep, and this calculation is of the crystal without them.", "The run's numbers follow all the same. They may be far off.", "By the Boltzmann equation, phonons give a perfect crystal 34.1 μΩ cm at 300 K.", "Carriers, in r²SCAN: a plasma energy of 4.28 eV, 0.68 states per eV per atom at the Fermi level, and a root mean square speed of 0.40 × 10⁶ m/s. The density of states is averaged over much less than 0.1 eV, and a mean over that range differs from it.", "Scattering: λ = 0.56, and λ_tr = 0.59 with each collision counted by how much it turns the current. Half of λ_tr comes from phonons under 19.9 meV. The lifetime, by Drude's formula, is 7.82 fs.", "In μΩ cm, the resistivity is 1207 λ_tr over the square of the plasma energy in eV, times 0.91 for how fully 300 K excites the phonons, and times 0.98 for the rest: the current favours the states that scatter least, and the bands change within kT of the Fermi level. With only the temperature and the phonons' excitation changed, as in Ziman's formula, it rises by 0.393% per K at 300 K, and falls to 4.24 μΩ cm at 77 K, where that formula errs high. Half of the resistivity at 77 K comes from phonons under 15.4 meV.", "The mean free path, weighted by the current, is 4.52 nm. A square wire 8 nm wide along an edge of the cubic cell would have 44.0 μΩ cm, if its walls scatter every electron diffusely. Wires in other directions may differ: in our two tests on cubic metals, they gave up to 7% more in NiAl, and about twice as much in ReO₃.", "By Drude's formula, the resistivity is scaled from the plasma energy on the Fermi surface's mesh to the converged one. The mean free path isn't scaled, and its change with the mesh isn't given. With an eighth of the points on the mesh for the Fermi surface, the resistivity comes out within 1%, and the wire's differs by under 1%. The full mesh's density of states is within 3% of the converged one. The phonons' own mesh wasn't refined. The phonons were calculated directly at none of the wavevectors that would double the primitive cell, so an instability there could be missed.", "The Fermi level lies on a narrow peak, where the density of states is 39% above its mean over about 0.2 eV either way. The smeared phonons don't feel that peak, and scattering would wash it out, so λ may be too high.", "The remaining notes are on the crystal's structure and ground state.", "The magnetic order is undecided, since the lowest states are too close to rank with confidence. DFT often gives a metal weak moments that the real one lacks, so this one's may not be real."]}, "run_times": {"this_property": ["r²SCAN single point, 2 runs (5 atoms): 2 s (108 k-points) and 4 s (1,372 k-points) on 4 vCPUs (AMD EPYC).", "r²SCAN relaxation (5 atoms, 500 k-points, 4 steps): 4 s on 4 vCPUs (AMD EPYC).", "r²SCAN DFPT electron–phonon coupling with its ground state, Boltzmann resistivity and Eliashberg equations (5 atoms, 9×9×9 k-mesh, 3×3×3 q-mesh, 24×24×24 fine k- and q-mesh): 3.5 min on 16 vCPUs (Intel Xeon).", "Together these used 57 vCPU-minutes."]}}